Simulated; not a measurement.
{"step": "SiH(CH3)3* → SiH(CH3)2* + CH3*", "face": "Pt(111)", "about": "Part of a network of reactions for the thermal atomic layer deposition of Pt on itself. The slab was cut from the crystal at rev-vdW-DF2's lattice (a = 3.954 Å), and is 6.8 Å thick, with its lowest 50% of atoms held. In rev-vdW-DF2's tests of this slab with Cl, CO and an adatom, a finer k-mesh than the energies' moved an energy of adsorption by up to 0.02 eV (1.5%), a wider cell (where the site was the same) by 0.03 eV (1.7%), and more held layers by 0.04 eV (2.7%), where the percentages are of those energies' mean size.", "method": "Plane-wave PAW DFT in our DFT code. rev-vdW-DF2 made the structures and vibrations, from starts that learned potentials proposed, and r²SCAN+rVV10, optB88-vdW and RPBE are single points on those structures. optB88-vdW is close kin to rev-vdW-DF2, so their agreement shows little, and RPBE has no dispersion, so it binds large fragments too weakly. A star marks what is adsorbed. Each fragment is alone in its cell on a clean face, where a film that grows is crowded and rough. Energies are electronic, with no zero-point energy unless they say so. The slab is Pt76, with its lowest 38 atoms held, in a cell of 1.29 nm² by 25 Å, with a dipole correction. Its k-mesh is 2×2 shifted for structures and 3×3 shifted for energies, which are extrapolated from a Gaussian smearing of 0.2 eV. Each energy had a search for lower electronic states. rev-vdW-DF2's also tested for a magnet, and the other methods have spin only where it found one. Wavenumbers are with the slab held still, so by the reduced mass the stretch of a bond to one of its atoms is too low, by up to about half where that atom is much the lighter. Reactants and products are each at their lowest found, and apart, from runs that aren't among those timed here. For a metal complex that any cycle doses, a whole silane, H2, O2, O3 and N2O, that is only among the forms in which it lands from the gas. Free molecules and solids were relaxed in rev-vdW-DF2 too, in cells and meshes of their own, and each method has one cutoff for them and the slab. Atoms count as bonded within 1.22 times the sum of their covalent radii plus 0.1 Å, and hollows of different stacking aren't told apart.", "search": "The learned potential PET-MAD began 18 scans and 40 guesses with the bonds half made, and refined the lowest, which it also tried at 24 other places. Another learned potential climbed from 32 copies of the lowest tops. DFT tried 4 of the lowest paths, and a lower one may exist. Moves between sites and conformers are taken to be faster than the step. One calculator jumped between all these structures, which is the likely cause of any warning on its trajectory's energy.", "known_errors": ["Against 15 barriers of small molecules on Ru, Rh, Ir and NiAl, derived from measurements (three are those of functionals that match molecular beams, one of them RPBE), the mean absolute error was 0.41 eV (46% of the mean size) in rev-vdW-DF2, 0.50 (55%) in r²SCAN+rVV10, 0.35 (39%) in optB88-vdW and 0.16 (18%) in RPBE. On average rev-vdW-DF2 put the 7 from the gas 0.56 eV (77%) too low, the 5 splittings on the surface 0.29 eV (31%) too low and the 3 recombinations 0.28 eV (22%) too high. In rev-vdW-DF2, 29 differences between them of over 0.2 eV (0.87 on average) were 58% off, and 86% had the right sign. So rev-vdW-DF2 missed our pass mark (0.2 eV and 25%, with differences under 50% off and 85% right in sign). RPBE met it. Trends between faces are barely tested. No measured case had a halogen, a precursor or a large ligand, or was on Mo or a silicide.", "A random 162 steps were searched again on PET-MAD alone, about three times as hard and from another seed. In rev-vdW-DF2 its top was over 0.1 eV lower (about 14% of a typical barrier) in 24, and that much higher in 11. Only 10 of the lower ones were converged saddles that lead to the products, and those were at most 0.5 eV lower.", "As a test of the program alone, VASP made r²SCAN+rVV10 single points on the same structures for 1099 steps of smaller fragments without spin. Its barriers differed from our DFT code's by a mean 0.004 eV (0.6% of their mean size), and by at most 0.03."], "outcome": "The top is a saddle that was converged on DFT's forces, with a negative curvature along its mode. DFT relaxations from its two sides gave the structures before and after it. Those could stop at 0.05 eV/Å, so either may be a shelf and no true minimum.", "top_above_the_reactants_eV": {"rev-vdW-DF2": 0.92, "r²SCAN+rVV10": 0.9, "optB88-vdW": 0.99, "RPBE": 1.29, "range": "0.39 eV, 38% of their mean size (0.09 eV without RPBE)"}, "top_above_the_free_molecule_eV": {"rev-vdW-DF2": 0.4, "r²SCAN+rVV10": 0.25, "optB88-vdW": 0.36, "RPBE": 1.61, "range": "1.36 eV, 208% of their mean size (0.15 eV without RPBE)", "signs": "agree"}, "reaction_energy_eV": {"rev-vdW-DF2": -1.01, "r²SCAN+rVV10": -1.19, "optB88-vdW": -0.97, "RPBE": -0.69, "range": "0.50 eV, 52% of their mean size (0.22 eV without RPBE)", "signs": "agree"}, "rates": {"about": "By transition-state theory, at kT/h over the highest in free energy of the top and the two sides, with no tunnelling, diffusion or count of equivalent paths. Where two fragments meet, a constant is per site, and is to be multiplied by both coverages. The adsorbate's atoms vibrate harmonically on a rigid slab, with imaginary modes and those under 50 cm⁻¹ raised to that, which understates the entropy of what is loosely bound.", "°C": [200, 300, 400], "forward": {"rev-vdW-DF2_zero_point_change_to_the_top_eV": -0.01, "rev-vdW-DF2_prefactor_over_the_top_at_300_°C_per_s": "4.3e+11", "log10_rate_constant_per_s": {"rev-vdW-DF2": [2.0, 3.7, 4.9], "r²SCAN+rVV10": [2.1, 3.8, 5.0], "optB88-vdW": [1.3, 3.1, 4.3], "RPBE": [-2.0, 0.4, 2.1], "range": [4.1, 3.4, 2.9], "range_without_RPBE": [0.8, 0.7, 0.7]}}, "backward": {"rev-vdW-DF2_zero_point_change_to_the_top_eV": -0.05, "rev-vdW-DF2_prefactor_over_the_top_at_300_°C_per_s": "7.8e+11", "log10_rate_constant_per_s": {"rev-vdW-DF2": [-8.1, -4.6, -2.2], "r²SCAN+rVV10": [-9.9, -6.1, -3.4], "optB88-vdW": [-8.4, -4.8, -2.4], "RPBE": [-8.6, -5.0, -2.5], "range": [1.8, 1.5, 1.2], "range_without_RPBE": [1.8, 1.5, 1.2]}}, "from_the_gas": {"about": "Of an ideal gas that is trapped at every collision, and then either leaves or takes this step, on 15 sites a nm².", "collisions_per_site_and_s_at_10_Pa": [9400.0, 8500.0, 7900.0], "log10_chance_per_collision": {"rev-vdW-DF2": [-8.0, -7.1, -6.6], "r²SCAN+rVV10": [-6.3, -5.8, -5.4], "optB88-vdW": [-7.5, -6.7, -6.2], "RPBE": [-20.9, -17.8, -15.6], "range": [14.6, 12.0, 10.2], "range_without_RPBE": [1.7, 1.3, 1.2]}}}, "in_rev-vdW-DF2": {"apart": {"SiH(CH3)3*": "no bond to the slab", "CH3*": "C to 1 Pt", "SiH(CH3)2*": "Si to 1 Pt"}, "along_the_path": {"before": {"eV_against_the_top_on_the_structures_mesh": -0.95, "parting_Si5–C7_Å": 1.88, "bonded": "no bond to the slab"}, "top": {"eV_against_the_top_on_the_structures_mesh": 0.0, "parting_Si5–C7_Å": 2.75, "bonded": "C to 1 Pt"}, "after": {"eV_against_the_top_on_the_structures_mesh": -1.79, "parting_Si5–C7_Å": 3.68, "bonded": "Si to 1 Pt; C to 1 Pt"}}, "at_the_top": {"bonds_to_the_slab_Å": {"C7–Pt(s)": [2.02]}, "own_bonds_Å": {"C1–Si5": 1.86, "Si5–H6": 1.49, "Si5–H8": 1.79, "C7–H8": 1.17, "Si5–C11": 1.85}, "bader_charge_e": 0.44, "bader_charges_e": {"C1": -0.77, "Si5": 2.54, "C7": -0.08, "C11": -0.78}, "work_function_eV": {"clean": 5.95, "with_it": 4.63}, "d_band_centre_of_the_bonded_atoms_when_clean_eV": -2.18, "largest_move_of_a_slab_atom_Å": 0.16, "wavenumbers_cm-1": "81i 30 54 96 124 131 135 146 165 181 198 252 527 615 624 658 673 760 769 812 835 906 980 1043 1224 1232 1247 1337 1364 1369 1374 1387 2143 2186 2910 2913 2974 2989 2995 3004 3018 3058", "structure_Å": "C1 0.00 0.00 3.34; H2 0.34 -0.81 2.68; H3 -0.11 -0.38 4.38; H4 -0.99 0.34 3.00; Si5 1.22 1.40 3.39; H6 0.89 2.31 4.52; C7 0.86 3.83 2.17; H8 0.78 2.66 2.21; H9 1.79 4.15 2.65; H10 -0.04 4.21 2.68; C11 3.05 1.07 3.33; H12 3.29 0.23 2.67; H13 3.38 0.84 4.36; H14 3.60 1.96 2.98; Pt(s) 0.84 3.99 0.16"}}, "notes": ["SiH(CH3)3* is taken as it lands from the gas, with no full bond from its Si to the slab. A form with one may be much lower, and may be the one in which it lands on another face.", "In RPBE the reactant lies above the free molecule at this structure, so that method's rates here mean little."], "doubts": ["Some of these results are doubtful; see the notes after them."], "notes_on_the_results": {"doubts": ["On PET-MAD the molecule broke as it landed in 36 of 112 tries, so it probably also has a faster way to split than this one."]}, "run_times": ["a search for a fragment's poses with the learned potential PET-MAD (90 atoms): 760 s on 16 vCPUs (Intel Xeon).", "a search for a step's saddles with the learned potential PET-MAD (90 atoms): 2,876 s on 16 vCPUs (Intel Xeon).", "rev-vdW-DF2 search for a saddle and its ends in our DFT code, with the learned potential PET-MAD choosing the steps, 2 runs (90 atoms): 944 to 2,569 s each on 16 vCPUs (AMD EPYC, Intel Xeon).", "rev-vdW-DF2 relaxation of a slab in our DFT code (76 atoms): 85 s on 16 vCPUs (Intel Xeon).", "rev-vdW-DF2 single point on a slab in our DFT code, with a search for lower electronic states, 3 runs (76 to 90 atoms): 26 to 655 s each on 16 vCPUs (AMD EPYC).", "r²SCAN+rVV10 single point on a slab in our DFT code, with a search for lower electronic states, 2 runs (76 to 90 atoms): 201 to 278 s each on 16 vCPUs (AMD EPYC).", "optB88-vdW single point on a slab in our DFT code, with a search for lower electronic states, 2 runs (76 to 90 atoms): 95 to 106 s each on 16 vCPUs (AMD EPYC, Intel Xeon).", "RPBE single point on a slab in our DFT code, with a search for lower electronic states, 2 runs (76 to 90 atoms): 72 to 88 s each on 16 vCPUs (AMD EPYC, Intel Xeon).", "searches for saddles and their ends with a learned potential, and not DFT (90 atoms): 26 s on one shared H100.", "rev-vdW-DF2 force constants of an adsorbate by finite differences in our DFT code, 3 runs (90 atoms): 990 to 1,544 s each on 16 vCPUs (Intel Xeon)."]}